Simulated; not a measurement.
{"formula": "GaSb", "space_group": "F-43m", "property": "a dopant's or impurity's charge states, levels and formation energy", "of": {"defect": "Ir on Ga's site"}, "series": ["Guests on Ga's site in GaSb (F-43m)", "Ir on Ga's site in different crystals"], "results": {"r²SCAN+rVV10": {"method": {"name": "r²SCAN+rVV10 supercell at one k-point, searched from several starting structures in PBEsol, corrected for its size, and set against HSE06's band edges, with the energies of the states that are stable or nearly so from a larger supercell of 128 atoms at four k-points", "program": "VASP 6.6.1 for the supercells and the alignment of the band edges, and our DFT code for the host's permittivities, gap in HSE06 and competing phases, with our own scripts for the search, the relaxations and the size correction", "known_error": "As it's run here, against 33 measured levels of 4d and 5d metals on a site (21 in Si or Ge), this method was 0.18 eV off on average, or 14% of the gap (35% at worst), and mostly too high, where guessing mid-gap is 26% off. Any that it didn't find in the gap (5) count as at its edge. That passed our mark. The tests of the method as it's run here weren't blind: the calculation, and our rules for which values count, were refined after results on those cases had been seen, though nothing was fitted to them. Formation energies were checked only for 8 interstitial 3d metals in Si, and were 0.43 eV (16%) from measured ones on average, and mostly too low.", "formation_energies": "They are VASP's, all raised by 0.10 eV, which is our DFT code's difference from it on single points at a charge of 0, each with its own elements. That is because VASP's PAW files here are lighter."}, "values": {"host_band_gap_in_HSE06_eV": 0.88, "stable_charges": [1, 0, -1], "transition_levels": [{"charges": "+1/0", "above_valence_band_eV": 0.2, "below_conduction_band_eV": 0.68}, {"charges": "0/-1", "above_valence_band_eV": 0.62, "below_conduction_band_eV": 0.26}], "formation_energy_with_fermi_level_at_valence_band_top_eV": {"+1": 2.39, "0": 2.59, "-1": 3.2, "-2": 4.16, "-3": 5.61}, "formation_energy_with_fermi_level_in_mid_gap_eV": 2.59, "growth_for_these_energies": {"favours_the_defect": "most", "chemical_potentials_from_elements_at_0_K_eV": {"Ir": -1.02, "Ga": -0.24}, "in_equilibrium_with": ["solid IrSb₃ from the Materials Project", "solid Ir₄Ga₉ (structure by analogy)"]}, "unpaired_electrons": {"+1": 1, "0": 0, "-1": 1}}, "bader_charges": {"method": "Bader's partition of r²SCAN+rVV10's density in our DFT code, on VASP's structures and spins, in units of e. They are usually much smaller than formal charges.", "by_the_cell's_charge": {"+1": {"guest": -0.69, "atom_that_it_replaces": 0.37, "nearest_neighbours": [{"element": "Sb", "count": 4, "mean_charge": -0.04, "in_the_perfect_crystal": -0.37}]}, "0": {"guest": -0.75, "atom_that_it_replaces": 0.37, "nearest_neighbours": [{"element": "Sb", "count": 4, "mean_charge": -0.04, "in_the_perfect_crystal": -0.37}]}, "−1": {"guest": -0.81, "atom_that_it_replaces": 0.37, "nearest_neighbours": [{"element": "Sb", "count": 4, "mean_charge": -0.06, "in_the_perfect_crystal": -0.37}]}}}, "second_code": {"method": "Our DFT code repeated the stable states in r²SCAN+rVV10 as single points on VASP's structures and spins, with its own PAW files and its own energies of the elements. It then searched each for a lower electronic state, with the spin free and the atoms held. The structures, the band edges, any change in a larger supercell and any hydrogen-like estimate are taken from the first calculation, so those aren't checked.", "levels_above_valence_band": {"(+1/0)": {"VASP_eV": 0.2, "dft_eV": 0.2, "difference_as_percent_of_the_gap": 0.9}, "(0/−1)": {"VASP_eV": 0.62, "dft_eV": 0.62, "difference_as_percent_of_the_gap": 0.5}}, "formation_energy_from_the_elements_in_mid_gap": {"VASP_eV": 1.7, "dft_eV": 1.8, "difference_as_percent": 5.9}, "search_by_charge": {"+1": "It found no state more than 0.05 eV lower.", "0": "It found no state more than 0.05 eV lower.", "−1": "It found no state more than 0.05 eV lower."}}, "g0w0": {"method": "Our DFT code ran G₀W₀ from r²SCAN, without spin–orbit coupling, on the host's own cell, with a k-mesh of 4×4×4, and on the defect's closed shells, with the supercell's 54 sites and one k-point. A closed shell's quasiparticle gives the level with the atoms held, and our own code corrects that for the cell's size, taking its charge as a point. VASP's energy of the relaxation that follows is added where an electron leaves, and subtracted where one arrives. A level that takes several electrons at once is the mean of its steps. These levels weren't converged in the cell's size or checked against measurements, and a d or f level can depend strongly on the functional from which G₀W₀ starts.", "host's_gap_eV": 0.86, "levels": {"(0/−1)": {"r²SCAN+rVV10's_level_as_percent_of_HSE06's_gap": 70, "G₀W₀'s_level_above_its_valence_band_eV": 0.65, "as_percent_of_its_gap": 76, "steps": [{"from_charge": 0, "to_charge": -1, "G₀W₀'s_level_with_the_atoms_held_eV": 0.81, "r²SCAN+rVV10's_relaxation_energy_eV": 0.13, "change_in_a_larger_supercell_eV": -0.03}]}}}}, "HSE06": {"method": {"name": "HSE06 supercell at one k-point, with the atoms relaxed from where r²SCAN+rVV10 left them after a search in PBEsol, and corrected for its size, with r²SCAN+rVV10's changes of energy in a larger supercell of 128 atoms at four k-points", "program": "Our DFT code, after the semilocal runs in VASP 6.6.1, with our own scripts for the search, the relaxations and the size correction", "known_error": "As it's run here, against 33 measured levels of 4d and 5d metals on a site (21 in Si or Ge), this method was 0.12 eV off on average, or 10% of the gap (32% at worst), and mostly too high, where guessing mid-gap is 26% off. Any that it didn't find in the gap (6) count as at its edge. That passed our mark. The tests of the method as it's run here weren't blind: the calculation, and our rules for which values count, were refined after results on those cases had been seen, though nothing was fitted to them."}, "values": {"host_band_gap_eV": 0.88, "stable_charges": [1, 0, -1], "transition_levels": [{"charges": "+1/0", "above_valence_band_eV": 0.08, "below_conduction_band_eV": 0.8}, {"charges": "0/-1", "above_valence_band_eV": 0.57, "below_conduction_band_eV": 0.31}], "capture_of_a_carrier": {"check_of_the_relaxation_energy": {"method": "r²SCAN+rVV10 in VASP, on its own structures, corrected for each cell's size", "in_the_first_supercell_at_one_k_point_eV": 0.09, "in_128_atoms_with_four_k_points_eV": 0.05, "note": "With those four the defect's level is a partly filled band, which can hide a real Jahn–Teller distortion, so that cell's value may itself be too low."}, "charge_before": -1, "captures": "hole", "zero_phonon_line_eV": 0.57, "relaxation_energy_eV": 0.13, "mean_phonon_energy_meV": 18, "huang_rhys_factor": 7.1, "classical_barrier_to_nonradiative_capture_eV": 0.38, "emission_peak_if_radiative_eV": 0.44, "emission_width_at_300_K_eV": 0.2}}}, "DD-RSH-CAM": {"method": {"name": "DD-RSH-CAM supercell at one k-point, with the atoms relaxed from where r²SCAN+rVV10 left them after a search in PBEsol, and corrected for its size, with r²SCAN+rVV10's changes of energy in a larger supercell of 128 atoms at four k-points", "program": "Our DFT code, after the semilocal runs in VASP 6.6.1, with our own scripts for the search, the relaxations and the size correction", "known_error": "As it's run here, against 31 measured levels of 4d and 5d metals on a site (21 in Si or Ge), this method was 0.17 eV off on average, or 13% of the gap (32% at worst), and mostly too high, where guessing mid-gap is 25% off. Any that it didn't find in the gap (6) count as at its edge. That passed our mark. It gave no value for 2 more. The tests of the method as it's run here weren't blind: the calculation, and our rules for which values count, were refined after results on those cases had been seen, though nothing was fitted to them."}, "values": {"host_band_gap_eV": 1.01, "stable_charges": [1, 0, -1, -2], "transition_levels": [{"charges": "+1/0", "above_valence_band_eV": 0.08, "below_conduction_band_eV": 0.93}, {"charges": "0/-1", "above_valence_band_eV": 0.58, "below_conduction_band_eV": 0.43}, {"charges": "-1/-2", "above_valence_band_eV": 0.95, "below_conduction_band_eV": 0.06}], "capture_of_a_carrier": {"check_of_the_relaxation_energy": {"method": "r²SCAN+rVV10 in VASP, on its own structures, corrected for each cell's size", "in_the_first_supercell_at_one_k_point_eV": 0.09, "in_128_atoms_with_four_k_points_eV": 0.05, "note": "With those four the defect's level is a partly filled band, which can hide a real Jahn–Teller distortion, so that cell's value may itself be too low."}, "charge_before": -1, "captures": "hole", "zero_phonon_line_eV": 0.58, "relaxation_energy_eV": 0.15, "mean_phonon_energy_meV": 18, "huang_rhys_factor": 8.2, "classical_barrier_to_nonradiative_capture_eV": 0.33, "emission_peak_if_radiative_eV": 0.44, "emission_width_at_300_K_eV": 0.21}}}}, "formation_energy_from_the_elements_in_mid_gap": {"about": "The guest comes from its element at 0 K, and any atom that it replaces returns to its own, so no compound limits their chemical potentials. The Fermi level is in the middle of HSE06's gap, and each method has its own lowest charge there. The elements have r²SCAN's structures and magnetic orders in each method, but for weak moments and moves worth under 0.05 eV, and any change that r²SCAN found in a larger supercell is added in each. Unless it's noted otherwise, the r²SCAN and rev-vdW-DF2 values are VASP's, shifted by our DFT code's difference from it on single points in r²SCAN. The HSE06 value comes from the same code and supercells as its levels, with no dispersion forces. The rev-vdW-DF2 value comes from single points in VASP on r²SCAN's structures and spins, at each charge within 0.5 eV of the lowest in r²SCAN. HSE06's and rev-vdW-DF2's formation energies haven't been checked against measurements. HSE06's value rests on elemental Ir, and a hybrid is poorly suited to a metal with partly filled d bands.", "r²SCAN+rVV10": {"program": "VASP, shifted towards our DFT code", "charge": 0, "energy_eV": 1.8}, "HSE06": {"program": "our DFT code", "charge": 0, "energy_eV": 1.73, "by_charge_with_fermi_level_at_valence_band_top_eV": {"+1": 1.65, "0": 1.73, "−1": 2.3}}, "rev-vdW-DF2": {"program": "VASP, shifted towards our DFT code", "charge": 0, "energy_eV": 1.62}, "agreement": {"on_the_sign": "they agree", "spread_eV": 0.18, "spread_as_percent_of_the_mean_size": 10}}, "explaining_quantities": {"about": "These are for the first supercell, and the charges that came out stable, except those whose energy is only an estimate. Each functional relaxes from the last one's structure, and stops once it's predicted to gain under 8 meV more (16 in r²SCAN, after its first step), so distances may be a few hundredths of an Å off its own minimum, or still the last one's. One k-point can split bonds that should be equal, by as much as 6% for a soft centre in a narrow gap, and so a splitting of that size doesn't show a real distortion. A guest's move off its site may be false too. Orbitals are Kohn–Sham ones at the supercell's one k-point, which misses the band edges, and count from that functional's own valence-band top with no correction for the cell's charge, so they aren't transition levels. The nearest atoms needn't all be bonded.", "host_band_edges_on_r²SCAN+rVV10's_structure_with_the_mean_potentials_aligned": {"r²SCAN+rVV10": {"valence_band_top_eV": 0.0, "conduction_band_bottom_eV": 0.5}, "HSE06": {"valence_band_top_eV": -0.2, "conduction_band_bottom_eV": 0.67}}, "host_static_permittivity_in_r²SCAN_principal_values": [16.3, 16.3, 16.3], "r²SCAN+rVV10": {"moments_and_shares": "within VASP's atomic spheres", "nearest_atoms_of_the_replaced_atom_Å": {"Sb": [2.64, 2.64, 2.64, 2.64]}, "by_charge": {"+1": {"nearest_atoms_Å": {"Sb": [2.55, 2.56, 2.57, 2.57]}, "guest_off_its_site_Å": 0.0, "largest_move_of_a_host_atom_Å": 0.13, "the_cell's_moment_μB": 1, "moment_on_the_guest_μB": 0.34, "highest_filled_orbital": {"eV": -0.39, "percent_on_the_guest": 20}, "lowest_empty_orbital": {"eV": 0.03, "percent_on_the_guest": 44}}, "0": {"nearest_atoms_Å": {"Sb": [2.53, 2.54, 2.55, 2.56]}, "guest_off_its_site_Å": 0.18, "largest_move_of_a_host_atom_Å": 0.25, "the_cell's_moment_μB": 0, "highest_filled_orbital": {"eV": -0.31, "percent_on_the_guest": 36}, "lowest_empty_orbital": {"eV": 0.46, "percent_on_the_guest": 41}}, "-1": {"nearest_atoms_Å": {"Sb": [2.53, 2.53, 2.54, 2.54]}, "guest_off_its_site_Å": 0.17, "largest_move_of_a_host_atom_Å": 0.21, "the_cell's_moment_μB": 1, "moment_on_the_guest_μB": 0.38, "highest_filled_orbital": {"eV": 0.29, "percent_on_the_guest": 41}, "lowest_empty_orbital": {"eV": 0.64, "percent_on_the_guest": 45}}}}, "HSE06": {"moments_and_shares": "Hirshfeld's and Voronoi's, in our DFT code", "nearest_atoms_of_the_replaced_atom_Å": {"Sb": [2.64, 2.64, 2.64, 2.64]}, "by_charge": {"+1": {"nearest_atoms_Å": {"Sb": [2.54, 2.55, 2.56, 2.56]}, "guest_off_its_site_Å": 0.01, "largest_move_of_a_host_atom_Å": 0.14, "the_cell's_moment_μB": 1, "moment_on_the_guest_μB": 0.41, "highest_filled_orbital": {"eV": -0.44, "percent_on_the_guest": 6}, "lowest_empty_orbital": {"eV": 0.33, "percent_on_the_guest": 32}}, "0": {"nearest_atoms_Å": {"Sb": [2.52, 2.53, 2.54, 2.55]}, "guest_off_its_site_Å": 0.22, "largest_move_of_a_host_atom_Å": 0.27, "the_cell's_moment_μB": 0, "highest_filled_orbital": {"eV": -0.39, "percent_on_the_guest": 6}, "lowest_empty_orbital": {"eV": 0.8, "percent_on_the_guest": 29}}, "-1": {"nearest_atoms_Å": {"Sb": [2.52, 2.53, 2.53, 2.53]}, "guest_off_its_site_Å": 0.19, "largest_move_of_a_host_atom_Å": 0.24, "the_cell's_moment_μB": 1, "moment_on_the_guest_μB": 0.47, "highest_filled_orbital": {"eV": 0.22, "percent_on_the_guest": 27}, "lowest_empty_orbital": {"eV": 1.02, "percent_on_the_guest": 33}}}}, "DD-RSH-CAM": {"moments_and_shares": "Hirshfeld's and Voronoi's, in our DFT code", "nearest_atoms_of_the_replaced_atom_Å": {"Sb": [2.64, 2.64, 2.64, 2.64]}, "by_charge": {"+1": {"nearest_atoms_Å": {"Sb": [2.53, 2.54, 2.54, 2.54]}, "guest_off_its_site_Å": 0.0, "largest_move_of_a_host_atom_Å": 0.15, "the_cell's_moment_μB": 1, "moment_on_the_guest_μB": 0.44, "highest_filled_orbital": {"eV": -0.42, "percent_on_the_guest": 6}, "lowest_empty_orbital": {"eV": 0.34, "percent_on_the_guest": 31}}, "0": {"nearest_atoms_Å": {"Sb": [2.5, 2.52, 2.53, 2.53]}, "guest_off_its_site_Å": 0.23, "largest_move_of_a_host_atom_Å": 0.28, "the_cell's_moment_μB": 0, "highest_filled_orbital": {"eV": -0.37, "percent_on_the_guest": 5}, "lowest_empty_orbital": {"eV": 0.8, "percent_on_the_guest": 28}}, "-1": {"nearest_atoms_Å": {"Sb": [2.51, 2.51, 2.52, 2.52]}, "guest_off_its_site_Å": 0.19, "largest_move_of_a_host_atom_Å": 0.26, "the_cell's_moment_μB": 1, "moment_on_the_guest_μB": 0.49, "highest_filled_orbital": {"eV": 0.22, "percent_on_the_guest": 25}, "lowest_empty_orbital": {"eV": 1.02, "percent_on_the_guest": 32}}, "-2": {"nearest_atoms_Å": {"Sb": [2.48, 2.48, 2.5, 2.5]}, "guest_off_its_site_Å": 0.11, "largest_move_of_a_host_atom_Å": 0.29, "the_cell's_moment_μB": 0, "highest_filled_orbital": {"eV": 0.38, "percent_on_the_guest": 29}, "lowest_empty_orbital": {"eV": 1.35, "percent_on_the_guest": 29}}}}}, "structure": {"host": {"relaxed_in": "r²SCAN+rVV10", "relaxed_by": "our DFT code", "cell": {"a": 6.105}, "sites": [["Ga", "4a", 0, 0, 0], ["Sb", "4c", 0.25, 0.25, 0.25]], "starting_structure": "a calculated one from the Materials Project"}, "defect_in_r²SCAN+rVV10": {"supercell_vectors_Å": [[9.157, 0.0, -9.157], [0.0, 9.157, -9.157], [9.157, 9.157, 0.0]], "the_16_nearest_atoms_from_the_guest_by_charge_Å": {"+1": [["Sb", -1.5, 1.4, -1.51], ["Sb", 1.5, 1.42, 1.51], ["Sb", 1.48, -1.46, -1.51], ["Sb", -1.5, -1.46, 1.49], ["Ga", 3.05, -3.01, 0.02], ["Ga", -3.05, -3.02, -0.02], ["Ga", -3.04, 3.03, 0.02], ["Ga", 3.04, 3.03, 0.0], ["Ga", 0.02, -3.02, 3.06], ["Ga", 0.02, 3.04, -3.05], ["Ga", -0.02, -3.02, -3.07], ["Ga", -0.01, 3.04, 3.06], ["Ga", 3.07, 0.06, -3.07], ["Ga", -3.07, 0.06, 3.07], ["Ga", 3.09, 0.01, 3.09], ["Ga", -3.09, 0.0, -3.09]], "0": [["Sb", -1.6, 1.12, -1.61], ["Sb", 1.58, 1.17, 1.6], ["Sb", -1.44, -1.57, 1.42], ["Sb", 1.41, -1.57, -1.44], ["Ga", -3.05, 2.8, -0.05], ["Ga", 3.05, 2.82, 0.04], ["Ga", -0.05, 2.81, -3.06], ["Ga", 0.05, 2.82, 3.06], ["Ga", -3.05, -0.12, 3.04], ["Ga", 3.04, -0.12, -3.05], ["Ga", 3.02, -3.16, 0.0], ["Ga", -0.01, -3.16, 3.02], ["Ga", -3.03, -3.16, -0.01], ["Ga", 0.0, -3.16, -3.04], ["Ga", 3.14, -0.22, 3.14], ["Ga", -3.17, -0.23, -3.17]], "-1": [["Sb", -1.56, 1.22, -1.57], ["Sb", 1.55, 1.25, 1.57], ["Sb", 1.37, -1.61, -1.41], ["Sb", -1.4, -1.61, 1.38], ["Ga", 3.04, 2.86, 0.06], ["Ga", -3.06, 2.85, -0.07], ["Ga", -0.07, 2.85, -3.06], ["Ga", 0.06, 2.86, 3.06], ["Ga", 2.99, -0.14, -3.01], ["Ga", -3.0, -0.14, 2.99], ["Ga", 3.0, -3.17, -0.02], ["Ga", 3.09, -0.17, 3.09], ["Ga", -0.03, -3.18, 3.02], ["Ga", -3.03, -3.17, 0.01], ["Ga", 0.01, -3.18, -3.04], ["Ga", -3.11, -0.17, -3.11]]}}}, "notes": {"on all the methods": ["Charges from +2 to −4 were calculated, in a supercell of 54 atoms whose images lie 12.9 Å apart. There, at one mean-value k-point, away from Γ, VASP relaxed 51 defect structures with PBEsol, and then, with r²SCAN+rVV10, the best at each charge that the defect held. A relaxation stops, often at its first step in the second functional, once it is predicted to gain under 4 meV more in the first or 8 meV in the second (16 after its first step), and that gain is counted. One that runs out of steps may have up to 50 meV left. The size correction (after Kumagai and Oba) uses a static permittivity of 16.3. Across a direct gap of only 0.53 eV that permittivity may be too large, and so the correction too small. Of the structures in PBEsol, 24 began from random distortions, at charges of +1, 0, −1 and −2, and two of these came to no usable end. Where PBEsol left other forms near the best there, the lowest few were relaxed in r²SCAN+rVV10 too. That stage found no clearly lower state that is counted.", "An electron that might trap itself beside it wasn't sought.", "Only the nearest neighbours are listed, so longer bonds may be left out.", "Every value leaves out spin–orbit coupling, which in r²SCAN+rVV10 narrows the host's gap by 0.22 eV (42%). It is strong in the 5d shell of Ir, so any level or spin that involves that shell is less sure.", "The host was relaxed with its symmetry kept. On a coarser k-mesh that both codes took, VASP's gap with the supercell's PAW files differs from our DFT code's in HSE06 by +0.007 eV (+0.8%), and in DD-RSH-CAM by +0.060 eV (+5.9%). The conduction-band bottom is set by our DFT code's gap, so depths below it from VASP's cells would change by as much against VASP's own.", "DD-RSH-CAM's share of exact exchange comes from the electronic permittivity in r²SCAN, and wasn't made self-consistent. Fitted to the screening in the random-phase approximation on r²SCAN's bands, its inverse range is 1.16 Å⁻¹.", "The search can still miss a lower structure. In 91 settled defects of a random sample, twelve further random starting structures at each charge that they held lowered the least energy at some Fermi level by over 0.1 eV in 11, in r²SCAN's first supercell. The median of those falls was 0.4 eV (17% of the gap), and the largest 1.9 eV. Counting unstable charges too, 27 of 424 states fell by over 0.1 eV. This record's values include no such further random structures.", "To scale any error here, 0.1 eV is 11% of this crystal's gap in HSE06. The tests and other runs of ours that the methods' notes cite mostly used earlier builds of the programs."], "on r²SCAN+rVV10": ["Aligned by the mean electrostatic potential, HSE06's valence-band top lies 0.20 eV below r²SCAN+rVV10's, and its conduction-band bottom 0.18 eV above r²SCAN+rVV10's, whose gap is 0.50 eV with the supercell's settings. Unless it is said below, a deep level stays put while those edges move, so its depth changes by that edge's shift.", "With r²SCAN+rVV10, VASP also relaxed the states that are stable or nearly so in a larger supercell, of 128 atoms whose images lie 17.3 Å apart, and corrected them likewise. That changed their energies by +0.10 eV at +1, +0.34 eV at 0, +0.32 eV at −1 and +0.30 eV at −2. In that cell they and the perfect crystal were last relaxed with four k-points in place of one, which by itself changed their energies by up to 0.15 eV. The results include those changes, while the structures and the relaxation that follows a capture are the first cell's. Any other charge takes the change of the nearest one that was repeated. Counting from the valence-band top, the first cell alone gave (0/−1) at 0.64 eV. A still larger cell might move (+1/0) and the formation energy by up to as much again, either way.", "At a charge of 0, it has 4 Sb at 2.54 Å, where Ga had 4 Sb at 2.64 Å. At a charge of −1, with one unpaired electron and 57% of the atoms' spin on one Ir, it has 4 Sb at 2.53 Å, where Ga had 4 Sb at 2.64 Å. At a charge of +1, with one unpaired electron and 54% of the atoms' spin on one Ir, it has 4 Sb at 2.56 Å, where Ga had 4 Sb at 2.64 Å.", "At a charge of −1 the defect can capture a hole from the valence-band top, which frees 0.62 eV. The atoms then move, by 2.8 amu^½ Å in mass-weighted distance, and give 0.09 eV to phonons, so the emission peaks at 0.53 eV. By the forces that set off that motion, the phonons' mean energy is 18 meV, and so the Huang–Rhys factor is 4.9. That makes the band 0.10 eV wide at half its height in the cold, and 0.16 eV at 300 K. The two states' parabolas cross 0.77 eV up, which is the classical barrier to capture without light. Any error in HSE06's gap passes into these energies. Stiff modes rule the phonons' mean energy, so the Huang–Rhys factor is a lower bound. This isn't the light of a transition within Ir's own d or f shells, which wasn't calculated. In our tests of an earlier version of this method in GaN, emission peaks were 0.15 to 0.9 eV too low, or 4 to 26% of its gap.", "Where Ir has a partly filled d or f shell, its levels are less sure, since r²SCAN misplaces such a shell.", "These numbers aren't settled, and are only for information. With the Fermi level at the valence-band top, the formation energy came out at 3.12 eV at a charge of +2 and 7.44 eV at −4.", "The level (+1/0) lies inside r²SCAN's own valence band, and would leave the gap if it moved with that edge to HSE06's.", "The chemical potentials rest on energies at 0 K in r²SCAN+rVV10, by our DFT code, of the elements, the host and any competing phases, each relaxed within its symmetry and searched for lower magnetic states in small cells. Those phases were picked from lists of known and predicted crystals by earlier calculations and learned potentials' estimates, so one may have been missed. Unmeasured cells that seem to be only the host with a little of the guest weren't counted.", "The potentials depend on a compound of which our lists have no measured structure. If it isn't really so stable, the defect would usually cost less."], "on HSE06": ["Our DFT code then relaxed the perfect cell and eight of the defect's structures in HSE06, on the same lattice but without dispersion forces. The perfect cell's atoms hardly moved. The valence-band top is the perfect cell's highest level, moved by HSE06's step from its k-point to the true top, and the gap of 0.9 eV is HSE06's by our DFT code.", "At each structure's end our DFT code searched for a lower electronic state, with the net spin free. The atoms were held in that search, so it can miss a state that is lower only once they have moved. For the states that count it found none more than 0.03 eV lower.", "With r²SCAN+rVV10, VASP also relaxed the states that are stable or nearly so in a larger supercell, of 128 atoms whose images lie 17.3 Å apart, and corrected them likewise. That changed their energies by +0.10 eV at +1, +0.34 eV at 0, +0.32 eV at −1 and +0.30 eV at −2. In that cell they and the perfect crystal were last relaxed with four k-points in place of one, which by itself changed their energies by up to 0.15 eV. HSE06 wasn't run in that cell, and its energies at those charges are given the same changes. A still larger cell might move a level by up to as much again, either way. Any other charge takes the change of the nearest one that was repeated.", "As the Fermi level rises through the gap, the defect's charge goes from +1 to 0, then −1. (+1/0) lies 0.08 eV above the valence-band top and 0.80 eV below the conduction-band bottom. (0/−1) lies 0.57 eV above the valence-band top and 0.31 eV below the conduction-band bottom.", "Counting from the valence-band top, the study from r²SCAN+rVV10's energies, in the same gap, has (+1/0) at 0.20 eV; (0/−1) at 0.62 eV.", "At a charge of 0, it has 4 Sb at 2.52 to 2.55 Å, where Ga had 4 Sb at 2.64 Å. At a charge of +1, with one unpaired electron and 41% of the atoms' spin on one Ir, it has 4 Sb at 2.55 Å, where Ga had 4 Sb at 2.64 Å. At a charge of −1, with one unpaired electron and 45% of the atoms' spin on one Ir, it has 4 Sb at 2.53 Å, where Ga had 4 Sb at 2.64 Å.", "The defect's own relaxation in HSE06 gained 0.01 eV at +2, 0.01 eV at +1, 0.01 eV at 0, 0.01 eV at −1, 0.00 eV at −2, 0.01 eV at −3 and 0.01 eV at −4.", "At a charge of −1 the defect can capture a hole from the valence-band top, which frees 0.57 eV. The atoms then move, by 3.2 amu^½ Å in mass-weighted distance, and give 0.13 eV to phonons, so the emission peaks at 0.44 eV. By the forces that set off that motion, the phonons' mean energy is 18 meV, and so the Huang–Rhys factor is 7.1. That makes the band 0.11 eV wide at half its height in the cold, and 0.20 eV at 300 K. The two states' parabolas cross 0.38 eV up, which is the classical barrier to capture without light. Any error in HSE06's gap passes into these energies. Stiff modes rule the phonons' mean energy, so the Huang–Rhys factor is a lower bound. This isn't the light of a transition within Ir's own d or f shells, which wasn't calculated. This hybrid's light, as it's calculated here, wasn't checked against measurement.", "Where Ir has a partly filled d or f shell, its levels are less sure, since its starting structures and spins come from semilocal functionals, and a hybrid too can misplace such a shell.", "The level (+1/0) lies so near the valence-band top that the charge +1 may not be stable."], "on DD-RSH-CAM": ["Our DFT code then relaxed the perfect cell and eight of the defect's structures in DD-RSH-CAM, on the same lattice but without dispersion forces. The perfect cell's atoms hardly moved. The valence-band top is the perfect cell's highest level, moved by DD-RSH-CAM's step from its k-point to the true top, and the gap of 1.0 eV is DD-RSH-CAM's by our DFT code. DD-RSH-CAM's share of exact exchange falls from 100% at short range to 7% at long range, which is the inverse of the crystal's electronic permittivity, and is half way between at 0.4 Å.", "At each structure's end our DFT code searched for a lower electronic state, with the net spin free. The atoms were held in that search, so it can miss a state that is lower only once they have moved. For the states that count it found none more than 0.03 eV lower.", "With r²SCAN+rVV10, VASP also relaxed the states that are stable or nearly so in a larger supercell, of 128 atoms whose images lie 17.3 Å apart, and corrected them likewise. That changed their energies by +0.10 eV at +1, +0.34 eV at 0, +0.32 eV at −1 and +0.30 eV at −2. In that cell they and the perfect crystal were last relaxed with four k-points in place of one, which by itself changed their energies by up to 0.15 eV. DD-RSH-CAM wasn't run in that cell, and its energies at those charges are given the same changes. A still larger cell might move a level by up to as much again, either way. Any other charge takes the change of the nearest one that was repeated.", "As the Fermi level rises through the gap, the defect's charge goes from +1 to 0, then −1, then −2. (+1/0) lies 0.08 eV above the valence-band top and 0.93 eV below the conduction-band bottom. (0/−1) lies 0.58 eV above the valence-band top and 0.43 eV below the conduction-band bottom. (−1/−2) lies 0.95 eV above the valence-band top and 0.06 eV below the conduction-band bottom.", "Counting from the valence-band top, the study from r²SCAN+rVV10's energies, in HSE06's gap of 0.9 eV, has (+1/0) at 0.20 eV; (0/−1) at 0.62 eV. That puts (+1/0) 0.68 eV and (0/−1) 0.26 eV below HSE06's conduction-band bottom.", "At a charge of 0, it has 4 Sb at 2.50 to 2.53 Å, where Ga had 4 Sb at 2.64 Å. At a charge of +1, with one unpaired electron and 43% of the atoms' spin on one Ir, it has 4 Sb at 2.54 Å, where Ga had 4 Sb at 2.64 Å. At a charge of −1, with one unpaired electron and 47% of the atoms' spin on one Ir, it has 4 Sb at 2.52 Å, where Ga had 4 Sb at 2.64 Å. At a charge of −2, it has 4 Sb at 2.49 Å, where Ga had 4 Sb at 2.64 Å.", "The defect's own relaxation in DD-RSH-CAM gained 0.01 eV at +2, 0.01 eV at +1, 0.02 eV at 0, 0.01 eV at −1, 0.01 eV at −2, 0.01 eV at −3 and 0.01 eV at −4.", "At a charge of −1 the defect can capture a hole from the valence-band top, which frees 0.58 eV. The atoms then move, by 3.3 amu^½ Å in mass-weighted distance, and give 0.15 eV to phonons, so the emission peaks at 0.44 eV. By the forces that set off that motion, the phonons' mean energy is 18 meV, and so the Huang–Rhys factor is 8.2. That makes the band 0.12 eV wide at half its height in the cold, and 0.21 eV at 300 K. The two states' parabolas cross 0.33 eV up, which is the classical barrier to capture without light. Any error in DD-RSH-CAM's gap passes into these energies. Stiff modes rule the phonons' mean energy, so the Huang–Rhys factor is a lower bound. This isn't the light of a transition within Ir's own d or f shells, which wasn't calculated. This hybrid's light, as it's calculated here, wasn't checked against measurement.", "Where Ir has a partly filled d or f shell, its levels are less sure, since its starting structures and spins come from semilocal functionals, and a hybrid too can misplace such a shell. That near the conduction-band bottom, and at so high a charge, (−1/−2) may not lie in the gap at all, given the error of the correction for the cell's size.", "The level (+1/0) lies so near the valence-band top that the charge +1 may not be stable."]}, "run_times": ["HSE06 single point, with a search for lower states, in our DFT code, 2 runs (54 atoms): 142 to 240 s each on 8 vCPUs (AMD EPYC).", "HSE06 relaxation, with a search for lower states, in our DFT code, 9 runs (54 atoms): 293 to 2,294 s each on 8 vCPUs (AMD EPYC, Intel Xeon).", "HSE06 band edges of the host in our DFT code (2 atoms): 5 s on 16 vCPUs (Intel Xeon).", "DD-RSH-CAM single point, with a search for lower states, in our DFT code, 2 runs (54 atoms): 196 to 286 s each on 8 vCPUs (AMD EPYC).", "DD-RSH-CAM relaxation, with a search for lower states, in our DFT code, 9 runs (54 atoms): 161 to 2,512 s each on 8 vCPUs (AMD EPYC, Intel Xeon).", "DD-RSH-CAM band edges of the host in our DFT code (2 atoms): 6 s on 16 vCPUs (Intel Xeon).", "HSE06 single point of a reference in our DFT code, 2 runs (1 to 4 atoms): 16 to 31 s each on 8 vCPUs (AMD EPYC).", "r²SCAN+rVV10 single point, with a search for lower states, in our DFT code, 4 runs (54 atoms): 60 to 356 s each on 8 vCPUs (AMD EPYC, Intel Xeon).", "r²SCAN+rVV10 single point of a reference in our DFT code, 2 runs (1 to 4 atoms): 10 to 17 s each on 8 vCPUs (Intel Xeon).", "G₀W₀ of the host in our DFT code (2 atoms): 17 s on 16 vCPUs (Intel Xeon).", "G₀W₀ of a doped supercell in our DFT code (54 atoms): 106 s on 16 vCPUs (AMD EPYC)."]}